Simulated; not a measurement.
{"fragment": "H", "formula": "H", "covered_by": "F*, 9 in the cell, or 5.7 a nm²", "face": "IrSi(011)", "about": "Part of a network of reactions for the thermal atomic layer deposition of IrSi on itself. The slab was cut from the crystal at rev-vdW-DF2's lattice (a = 5.556, b = 3.295, c = 6.265 Å), and is 7.4 Å thick, with its lowest 50% of atoms held and Si outermost. In rev-vdW-DF2 it had the lowest surface energy, by only 1 to 3%, of 38 endings of 9 low-index faces that aren't polar, each in its smallest cell, at chemical potentials midway between those of the film's equilibria with its two neighbouring solids. In rev-vdW-DF2's tests of this slab with Cl, CO and an adatom, a finer k-mesh than the energies' moved an energy of adsorption by up to 0.03 eV (1.6%), and more held layers by 0.07 eV (4.1%), where the percentages are of those energies' mean size.", "method": "Plane-wave PAW DFT in our DFT code. rev-vdW-DF2 made the structures and vibrations, from starts that learned potentials proposed, and r²SCAN+rVV10, optB88-vdW and RPBE are single points on those structures. optB88-vdW is close kin to rev-vdW-DF2, so their agreement shows little. RPBE has no dispersion, so it binds large fragments too weakly, to the slab and to each other. A star marks what is adsorbed. Energies are electronic, with no zero-point energy unless they say so. PET-MAD ran with D3 dispersion. The slab is Ir48Si48, with its lowest 48 atoms held, in a cell of 1.57 nm² by 22.5 Å, with a dipole correction. Its k-mesh is 2×2 shifted for structures and 2×2 shifted for energies, which are extrapolated from a Gaussian smearing of 0.2 eV. Each energy had a search for lower electronic states. rev-vdW-DF2's also tested for a magnet, and the other methods have spin only where it found one. In a bond or a structure the slab's atoms are marked (s) and the layer's (l), and z is from the slab's highest atom under the layer alone. Atoms count as bonded within 1.22 times the sum of their covalent radii plus 0.1 Å, and hollows of different stacking aren't told apart. Wavenumbers are with the slab held still, so by the reduced mass the stretch of a bond to one of its atoms is too low, by up to about half where that atom is much the lighter. The layer is held still too, so the stretch of a heavy atom's bond to one of its light atoms can be several times too low. The layer's copies are spectators, and whatever the equation names is added to them. Every structure has that same count, which stay whole on the slab but are arranged anew, and its energy is taken against the layer alone, as its own search arranged it, which needn't be the lowest way. What is added can squeeze the spectators into the rest of a small cell, which can cost more than on a wide face at this coverage. Only a metal atom that is added, bare or in a complex, may bond to spectators, and not if one of its ligands is their like. Any other bond to one counts as another species, and so as another step. Whether such a layer would form, or last at a process's temperature, isn't tested here.", "the_layer_alone_in_rev-vdW-DF2": {"copies_by_their_bonds": {"F to 1 Si": 9}, "it_rebuilds_the_face": "It moves atoms of the slab by up to about 1.0 Å."}, "known_errors": ["Against 9 binding energies of H, O and small molecules on Ru, Rh and Ir, derived from measurements, the mean absolute error was 0.33 eV (29% of the mean size) in rev-vdW-DF2, 0.49 (43%) in r²SCAN+rVV10, 0.33 (29%) in optB88-vdW and 0.29 (25%) in RPBE. In rev-vdW-DF2, all of them were too strong. RPBE's error is mostly that of NH₃ and two alkanes, which it binds too weakly or not at all. In rev-vdW-DF2, 7 differences between them of over 0.2 eV (0.61 on average) were 25% off, and 100% had the right sign. So rev-vdW-DF2 missed our pass mark (0.2 eV and 25%, with differences under 50% off and 85% right in sign). Trends between faces are barely tested. No measured case had a halogen, a precursor or a large ligand, or was on Mo or a compound.", "That check is of clean faces. Among spectators only two values were checked, water's binding among O on Ru and CO's barrier to burning among O on Rh (with 0.44 of a layer, against the measured 0.5), and the mean absolute error was 0.18 eV (20% of the mean size) in rev-vdW-DF2, 0.33 (37%) in r²SCAN+rVV10, 0.18 (21%) in optB88-vdW and 0.27 (30%) in RPBE. These are too few for a pass.", "A lower arrangement may exist. A fragment that is no step's reactant has seldom had such a start.", "Of 161 random states and tops on covered faces, a search twice as long from another seed found one lower by over 0.1 eV for 29 (18%), by 1.12 eV at most, and only a higher one for 25. It found one for 1 of the 2 that had none.", "In 14 random cases with no spin in the narrower cells, VASP's r²SCAN+rVV10 gave the saddles' heights over their two ends within 0.008 eV of this program's on average (1.0% of their mean size), and 0.04 eV at worst."], "search": "The learned potential PET-MAD relaxed 120 starts, and then 64 changes to the lowest. Some were set aside, as it bonded to a spectator (4 starts); one of the slab's atoms left its site (1 start). Another learned potential relaxed the lowest again. DFT relaxed 3 of the proposed structures.", "reaction": "0.5 H2(g) → H*", "its_energy_eV": {"covered": {"rev-vdW-DF2": -0.69, "r²SCAN+rVV10": -0.9, "optB88-vdW": -0.61, "RPBE": -0.52, "range": "0.38 eV, 56% of their mean size (0.29 eV without RPBE)", "signs": "agree"}, "clean": {"rev-vdW-DF2": -0.36, "r²SCAN+rVV10": -0.53, "optB88-vdW": -0.29, "RPBE": -0.23}}, "rise_from_the_clean_face_eV": {"rev-vdW-DF2": -0.32, "r²SCAN+rVV10": -0.37, "optB88-vdW": -0.32, "RPBE": -0.29, "range": "0.08 eV, 25% of their mean size (0.05 eV without RPBE)", "signs": "agree"}, "in_rev-vdW-DF2": {"bonded": "H to 1 Ir", "bonded_on_the_clean_face": "H to 1 Ir", "bonds_to_the_slab_Å": {"H1–Ir(s)": [1.59]}, "bader_charge_e": -0.02, "work_function_eV": {"the_layer_alone": 6.74, "with_it": 6.72}, "wavenumbers_cm-1": "546 617 2168", "to_the_nearest_spectators_Å": ["H1–F(l) 2.34", "H1–F(l) 2.69", "H1–F(l) 3.94"], "structure_Å": "H1 0.00 0.00 -0.02; Ir(s) -0.32 -0.07 -1.58; F(l) -0.41 2.06 1.01; F(l) -2.10 -1.20 1.16; F(l) 3.70 -0.65 1.14"}, "doubts": ["Some of these results are doubtful; see the notes after them."], "notes_on_the_results": {"doubts": ["H*, with the layer, moves an atom of the slab by about 1.06 Å, so it doesn't simply lie on the face as that was cut.", "In rev-vdW-DF2 2 of 3 starts of H* didn't stay as they were. The lowest of those moved an atom of the surface by 1.8 Å, 0.17 eV below the given state, which may be short-lived."]}, "run_times": ["a search for a fragment's layers with the learned potential PET-MAD (120 atoms): 2,787 s on 16 vCPUs (AMD EPYC).", "anneals by molecular dynamics, and relaxations with a learned potential, and not DFT (105 atoms): 103 s on one shared H100.", "relaxations with a learned potential, and not DFT, 2 runs (105 to 106 atoms): 1 to 2 s each on one shared H100.", "rev-vdW-DF2 relaxation of a slab in our DFT code, 7 runs (105 to 106 atoms): 96 to 286 s each on 16 vCPUs (AMD EPYC, Intel Xeon).", "rev-vdW-DF2 single point on a slab in our DFT code, with a search for lower electronic states, 3 runs (105 to 106 atoms): 42 to 375 s each on 16 vCPUs (AMD EPYC).", "a search for a fragment's poses with the learned potential PET-MAD (97 atoms): 49 s on 16 vCPUs (AMD EPYC).", "a search for a fragment's poses among spectators with the learned potential PET-MAD (106 atoms): 427 s on 16 vCPUs (AMD EPYC).", "r²SCAN+rVV10 single point on a slab in our DFT code, with a search for lower electronic states, 2 runs (105 to 106 atoms): 147 to 220 s each on 16 vCPUs (AMD EPYC).", "optB88-vdW single point on a slab in our DFT code, with a search for lower electronic states, 2 runs (105 to 106 atoms): 37 to 52 s each on 16 vCPUs (AMD EPYC).", "RPBE single point on a slab in our DFT code, with a search for lower electronic states, 2 runs (105 to 106 atoms): 27 to 39 s each on 16 vCPUs (AMD EPYC).", "rev-vdW-DF2 force constants of an adsorbate by finite differences in our DFT code (106 atoms): 111 s on 16 vCPUs (AMD EPYC)."]}